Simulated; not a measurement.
{"series": "Al in place of Ni at the asymmetric 52.2° boundary (3 -4 0)/(2 -11 10) (Σ75) of NiAl (CsCl type)", "what_changes": "the coverage", "about": "These values are gathered from the members' own records, and the series may have further members that aren't given here. A pair of members is compared in the methods that have both. The methods disagree on it if two put it in opposite orders, each by more than any stated margin, and it's otherwise too close to tell if one is within that margin. Signs are counted likewise. A percentage is null where the mean size is within the margin. Agreement between methods doesn't show that they're right.", "quantities": [{"quantity": "the added specific resistance at 300 K, in fΩ m²", "methods_and_checks": ["Plane-wave DFT, of one flat boundary in a small repeat, which r²SCAN relaxed from learned potentials' proposals. Clean, it has about 0.72 fΩ m² in r²SCAN. A resistance is from the Landauer transmission, and leaves out the perfect crystals' ballistic one. We found no usable measurement of what a known amount of an impurity adds to a boundary's resistance. On elemental metals' clean boundaries this method missed its lab check, as in earlier studies, since real polycrystals resisted up to several times as much. These energies haven't been compared with measurements."], "members": [{"member": "1.63 per nm²", "note": "The added resistance includes any change of the host's own form, which wasn't told apart from the guests' effect. Fewer than two of the independent searches ended on a form that r²SCAN puts within 0.03 J/m² of this one, so a lower one may well exist. In r²SCAN, PBEsol and LAK: a crystal's potential in the slab strays from its bulk's by over 0.15 eV somewhere, so the slab may be too short.", "r²SCAN": -0.002, "PBEsol": -0.003, "LAK": -0.01}, {"member": "3.25 per nm²", "note": "The added resistance includes any change of the host's own form, which wasn't told apart from the guests' effect. In PBEsol: a crystal's potential in the slab strays from its bulk's by over 0.15 eV somewhere, so the slab may be too short. Of the clean boundary. In r²SCAN, PBEsol and LAK: a crystal's potential in the slab strays from its bulk's by over 0.15 eV somewhere, so the slab may be too short.", "r²SCAN": 0.057, "PBEsol": 0.052, "LAK": 0.045}, {"member": "6.5 per nm²", "note": "The added resistance includes any change of the host's own form, which wasn't told apart from the guests' effect. The disturbed atoms spread over 14 Å, which leaves on average only 2 Å of undisturbed crystal between one boundary and the next, so thicker grains may give other values. Of the clean boundary. In r²SCAN, PBEsol and LAK: a crystal's potential in the slab strays from its bulk's by over 0.15 eV somewhere, so the slab may be too short.", "r²SCAN": 0.259, "PBEsol": 0.246, "LAK": 0.251}], "agreement": {"margin": 0.01, "all methods": {"on_each_member's_sign": {"agree": 2, "disagree": 0, "too_close_to_tell": 1}, "on_each_pair's_order": {"agree": 3, "disagree": 0}}, "PBEsol against r²SCAN": {"on_each_member's_sign": {"agree": 2, "disagree": 0, "too_close_to_tell": 1}, "on_each_pair's_order": {"agree": 3, "disagree": 0}, "mean_difference": -0.00633, "mean_absolute_difference_as_percent_of_the_mean_size": 6.0, "mean_absolute_difference_in_changes_between_members_as_percent_of_their_mean_size": 4.6}, "LAK against r²SCAN": {"on_each_member's_sign": {"agree": 2, "disagree": 0, "too_close_to_tell": 1}, "on_each_pair's_order": {"agree": 3, "disagree": 0}, "mean_difference": -0.00933, "mean_absolute_difference_as_percent_of_the_mean_size": 8.8, "mean_absolute_difference_in_changes_between_members_as_percent_of_their_mean_size": 1.5}}}, {"quantity": "the segregation energy from the bulk, in eV for each guest, which favours the boundary if negative", "methods_and_checks": ["Plane-wave DFT, of one flat boundary in a small repeat, which r²SCAN relaxed from learned potentials' proposals. Clean, it has about 0.72 fΩ m² in r²SCAN. A resistance is from the Landauer transmission, and leaves out the perfect crystals' ballistic one. We found no usable measurement of what a known amount of an impurity adds to a boundary's resistance. On elemental metals' clean boundaries this method missed its lab check, as in earlier studies, since real polycrystals resisted up to several times as much. These energies haven't been compared with measurements."], "members": [{"member": "1.63 per nm²", "note": "The added resistance includes any change of the host's own form, which wasn't told apart from the guests' effect. Fewer than two of the independent searches ended on a form that r²SCAN puts within 0.03 J/m² of this one, so a lower one may well exist. In r²SCAN, PBEsol and LAK: a crystal's potential in the slab strays from its bulk's by over 0.15 eV somewhere, so the slab may be too short.", "r²SCAN": -1.67, "PBEsol": -1.65, "RPBE": -1.53}, {"member": "3.25 per nm²", "note": "The added resistance includes any change of the host's own form, which wasn't told apart from the guests' effect. In PBEsol: a crystal's potential in the slab strays from its bulk's by over 0.15 eV somewhere, so the slab may be too short. Of the clean boundary. In r²SCAN, PBEsol and LAK: a crystal's potential in the slab strays from its bulk's by over 0.15 eV somewhere, so the slab may be too short.", "r²SCAN": -1.39, "PBEsol": -1.37, "RPBE": -1.27}, {"member": "6.5 per nm²", "note": "The added resistance includes any change of the host's own form, which wasn't told apart from the guests' effect. The disturbed atoms spread over 14 Å, which leaves on average only 2 Å of undisturbed crystal between one boundary and the next, so thicker grains may give other values. Of the clean boundary. In r²SCAN, PBEsol and LAK: a crystal's potential in the slab strays from its bulk's by over 0.15 eV somewhere, so the slab may be too short.", "r²SCAN": -1.15, "PBEsol": -1.15, "RPBE": -1.06}], "agreement": {"margin": 0.1, "all methods": {"on_each_member's_sign": {"agree": 3, "disagree": 0}, "on_each_pair's_order": {"agree": 3, "disagree": 0}}, "PBEsol against r²SCAN": {"on_each_member's_sign": {"agree": 3, "disagree": 0}, "on_each_pair's_order": {"agree": 3, "disagree": 0}, "mean_difference": 0.0133, "mean_absolute_difference_as_percent_of_the_mean_size": 1.0, "mean_absolute_difference_in_changes_between_members_as_percent_of_their_mean_size": 3.8}, "RPBE against r²SCAN": {"on_each_member's_sign": {"agree": 3, "disagree": 0}, "on_each_pair's_order": {"agree": 3, "disagree": 0}, "mean_difference": 0.117, "mean_absolute_difference_as_percent_of_the_mean_size": 8.3, "mean_absolute_difference_in_changes_between_members_as_percent_of_their_mean_size": 9.6}}}]}